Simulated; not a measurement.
{"formula": "ScOCl", "space_group": "Pmmn", "property": "point defect", "of": {"defect": "interstitial Sc"}, "method": {"name": "r²SCAN+rVV10 supercell at one k-point, searched from several starting structures in PBEsol, relaxed in VASP, given its energies by single points in our DFT code, corrected for its size, and set against HSE06's band edges", "program": "VASP 6.6.1 for the supercells' structures, with our DFT code for their energies, our DFT code for the band edges and the permittivity, and pydefect 0.10.1 for the correction", "known_error": "This sort of defect wasn't checked systematically, but donors' levels deeper than 0.1 eV were 0.4 eV from measured ones on average, and anion vacancies' 0.6 eV; formation energies were 0.5 eV off for Schottky and Frenkel pairs, nearly all in halides, and a like calculation of neutral oxygen vacancies was 0.8 eV off. All those tests but the oxygen vacancies' had VASP's energies for the supercells, and not our DFT code's. The cells weren't relaxed again in our DFT code, which would usually change the energies only slightly. A capture's relaxation and emission peak are more sensitive to that."}, "notes": ["Charges from +3 to −1 were calculated, in a supercell of 48 atoms whose images lie 10.5 Å apart. There, at one mean-value k-point, away from Γ, VASP relaxed 16 defect structures with PBEsol, and then, with r²SCAN+rVV10, the best at each charge that the defect held. A relaxation stops, often at its first step in the second functional, once it is predicted to gain under 4 meV more in the first or 8 meV in the second, and that gain is counted. One that runs out of steps may have up to 50 meV left. The size correction (after Kumagai and Oba) uses a static permittivity of 4.5 to 12.5 by axis.", "The remaining notes are on the crystal's structure and ground state.", "The gap in r²SCAN+rVV10 is typically 20 to 30% too narrow, by our tests."], "caution": "Some of these results are doubtful; see the notes after them.", "structure": {"origin_choice": 2, "cell": {"a": 3.46, "b": 3.941, "c": 8.097}, "sites": [["Sc", "2a", 0.25, 0.25, 0.1162], ["O", "2b", 0.25, 0.75, 0.0384], ["Cl", "2b", 0.25, 0.75, 0.6606]], "relaxed_in": "r²SCAN+rVV10", "starting_structure": "a calculated one from the Materials Cloud three-dimensional crystals database, as copied in the data set Massive Atomic Diversity"}, "values": {"host_band_gap_eV": 6.0, "stable_charges": [3, 2, 1, 0], "further_charges_may_be_stable": true, "transition_levels": [{"charges": "+3/+2", "above_valence_band_eV": 3.12, "below_conduction_band_eV": 2.87}, {"charges": "+2/+1", "above_valence_band_eV": 4.29, "below_conduction_band_eV": 1.71}, {"charges": "+1/0", "above_valence_band_eV": 5.1, "below_conduction_band_eV": 0.89}], "formation_energy_with_fermi_level_at_valence_band_top_eV": {"+3": -10.92, "+2": -7.8, "+1": -3.51, "0": 1.59}, "formation_energy_with_fermi_level_in_mid_gap_eV": -1.93, "growth_for_these_energies": {"favours_the_defect": "most", "chemical_potentials_from_elements_at_0_K_eV": {"Sc": -0.04}, "in_equilibrium_with": ["solid Sc₂O₃ from the Materials Project", "solid Sc₂Cl₃ (structure by analogy)"]}, "opposite_growth": {"chemical_potentials_from_elements_at_0_K_eV": {"Sc": -6.77}, "in_equilibrium_with": ["Cl₂ gas at 1000 K and 1 bar", "solid Sc₂O₃ from the Materials Project"], "adds_to_formation_energy_eV": 6.73}, "unpaired_electrons": {"+3": 0, "+2": 1, "+1": 2, "0": null}, "capture_of_a_carrier": {"charge_before": 2, "captures": "hole", "zero_phonon_line_eV": 3.12, "relaxation_energy_eV": null, "mean_phonon_energy_meV": null, "huang_rhys_factor": null, "classical_barrier_to_nonradiative_capture_eV": null, "emission_peak_if_radiative_eV": null, "emission_width_at_300_K_eV": null}}, "ground_state": {"method": "r²SCAN+rVV10", "program": "our DFT code", "energy_above_hull_meV_per_atom": 18, "magnetic_order": "none"}, "notes_on_the_results": {"notes": ["Aligned by the mean electrostatic potential, HSE06's valence-band top lies 0.55 eV below r²SCAN+rVV10's, and its conduction-band bottom 0.63 eV above r²SCAN+rVV10's, whose gap is 4.81 eV with the supercell's settings. Unless it is said below, a deep level stays put while those edges move, so its depth changes by that edge's shift.", "The formation energies and levels are from single points in our DFT code with r²SCAN+rVV10, at the same k-point, on the structures that VASP relaxed: the perfect cell's and the defect's at charges of +3, +2, +1, 0 and −1. The elements' energies are our DFT code's too, as the chemical potentials are. The structures, the spins, the orbitals that decide which states count and the relaxation that follows a capture are VASP's. So are r²SCAN's own gap and band edges above, and the energy by which the perfect crystal traps a carrier, which therefore compares only roughly with the energies here.", "At a charge of +3, it has 1 O at 2.10 Å and 5 Cl at 2.47 to 2.54 Å. At a charge of +2, with one unpaired electron and 70% of the atoms' spin on one Sc, it has 1 O at 2.27 Å and 5 Cl at 2.53 to 2.59 Å. At a charge of +1, with two unpaired electrons and 53% of the atoms' spin on one Sc, it has 1 O at 2.28 Å and 5 Cl at 2.55 to 2.62 Å. At a charge of 0, with three unpaired electrons and 37% of the atoms' spin on one Sc, it has 1 O at 2.17 Å and 5 Cl at 2.58 to 2.66 Å. At a charge of −1, it has 1 O at 2.16 Å and 5 Cl at 2.58 to 2.63 Å.", "From its element at 0 K, whatever else that would form, it costs 0.04 eV less.", "At a charge of +2 the defect can capture a hole from the valence-band top, which frees 3.12 eV. The energy that the atoms then give to phonons is too sensitive to the small forces that were left on the initial structure, so it isn't given, and nor is what follows from it. Any error in HSE06's gap passes into these energies. The hole is taken from its band's edge, though by this method it first traps itself in this crystal, by 0.78 eV, which would lower the zero-phonon line by as much.", "Where Sc has a partly filled d or f shell, its levels are less sure, since r²SCAN misplaces such a shell. The spin isn't settled, since with one unpaired electron the charge of 0 lies only about 0.13 eV higher than with three.", "At a charge of −1, but for the move of the conduction-band bottom to HSE06's, electrons are bound hardly more deeply than in the perfect crystal, if at all, and may lie on the host. So that charge isn't counted. Whether a charge more negative than 0 is stable isn't known, since that turns on an energy that this method can't give.", "These numbers aren't settled, and are only for information. With the Fermi level at the valence-band top, the formation energy came out at 7.17 eV at a charge of −1. Counted from the valence-band top, the runs put the level (0/−1) at 5.57 eV.", "Cl₂ and O₂ are taken as no richer than at 1000 K and 1 bar, and all else is at 0 K. With the Fermi level less than 3.90 eV above the valence-band top its energy is below zero, so it would form until it had pushed the Fermi level back.", "The size correction reaches 2.6 eV, so the energy at a charge of +3 is less sure. Each charge's spin was chosen at a k-point that splits degenerate levels, and in PBEsol unless another came close there, so a higher one may be the true one. Only its likeliest places were calculated, so a lower one may have been missed. Only the nearest neighbours are listed, so longer bonds may be left out. HSE06 often makes so wide a gap too narrow, by a few tenths of an eV or, in the widest, by over 2 eV, so levels may lie further from one edge or both than is given, and one just inside the true gap may be missed. The edges' error also passes into the formation energies of charged states, and of those with a shallow or localised carrier.", "The remaining notes are on the crystal's structure and ground state.", "The crystal lies 18 meV per atom above another structure of this formula, one built by analogy with a form of YOCl, in space group R-3m."]}, "run_times": {"this_property": ["Our DFT code, r²SCAN single point, 2 runs (6 atoms): 5 s (80 k-points) and 8 s (336 k-points) on 4 vCPUs (AMD EPYC).", "Our DFT code, r²SCAN single point with band energies, 2 runs (6 atoms, 80 k-points): 5 s (bands at 4 k-points) and 9 s (bands at 127 k-points) on 4 vCPUs (AMD EPYC).", "Our DFT code, HSE06 single point with band energies (6 atoms, 64 k-points, bands at 3 k-points): 24 s on 16 vCPUs (Intel Xeon).", "Our DFT code, r²SCAN single point with band energies (6 atoms, 216 k-points, bands at 4 k-points): 6 s on 4 vCPUs (Intel Xeon).", "Our DFT code, r²SCAN DFPT Γ-point phonons, permittivity and Born charges with their ground state (6 atoms, 80 k-points, further k-points of its own for the field's response): 29 s on 4 vCPUs (Intel Xeon).", "pydefect, finite-size charge corrections, 21 runs: 2 to 3 s each on 4 vCPUs, summing to 43 s.", "Our DFT code, r²SCAN+rVV10 single point, 6 runs (1 k-point): from 25 s (48 atoms) to 50 s (49 atoms, spin-polarised, charged cell) on 4 vCPUs (Intel Xeon), summing to 3.7 min.", "Our DFT code, r²SCAN+rVV10 single point with band energies (6 atoms, 216 k-points, bands at 4 k-points): 10 s on 4 vCPUs (Intel Xeon).", "Its runs, timed or not, include those on the perfect crystal, and any on an element, but not those behind its hull of competing phases."]}}